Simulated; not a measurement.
{"formula": "Zr3CN2", "space_group": "P-3m1", "property": "Bader charges", "method": {"name": "r²SCAN, with Bader's analysis of the density", "program": "our DFT code", "known_error": "In our tests on over 100 crystals, our DFT code's and VASP's mean charges of an element differed by 0.01 e in the median, and by about 0.3 e at most, in perchlorates, where our DFT code's match a calculation with all the electrons."}, "notes": ["Sites are numbered by element in the order of the structure's list, and are given only where an element's atoms differ by 0.05 e or more.", "A Bader charge is not an oxidation state: in a salt it's usually smaller, and in an alloy it also counts how the atoms share the space.", "Our own script averages the atoms' charges, and gives any maximum of the density on a bond between two like atoms of a non-metal or metalloid to those atoms.", "Electrons between the atoms, as in an electride, count as an atom's unless the density has a maximum there."], "caution": "The crystal's structure or ground state is in some doubt; see the notes after the results.", "structure": {"cell": {"a": 3.274, "c": 8.022}, "sites": [["Zr", "1a", 0, 0, 0], ["Zr", "2d", "1/3", "2/3", 0.3354], ["C", "1b", 0, 0, 0.5], ["N", "2d", "1/3", "2/3", 0.8393]], "relaxed_in": "r²SCAN", "starting_structure": "a calculated one, made by putting other elements into a structure from the Materials Project or the Crystallography Open Database and relaxing it with the learned potential PET-OMat"}, "values": {"mean_charges_e": {"Zr": 2.01, "C": -2.16, "N": -1.94}, "charges_of_unlike_sites_e": {"Zr1": 2.08, "Zr2": 1.98}, "mean_basin_volumes_Å3": {"Zr": 11.5, "C": 14.1, "N": 13.0}}, "ground_state": {"method": "r²SCAN", "program": "our DFT code", "energy_above_hull_meV_per_atom": 14, "magnetic_order": "none"}, "notes_on_the_results": {"notes": ["The remaining notes are on the crystal's structure and ground state.", "The crystal lies 14 meV per atom above another structure of this formula, one from Alexandria in space group Immm."]}, "run_times": {"this_property": ["Our DFT code, r²SCAN single point with Bader charges (6 atoms, 1,125 k-points): 10 s on 4 vCPUs (AMD EPYC)."]}}